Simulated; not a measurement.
{"formula": "BiAuO2", "space_group": "R-3m", "property": "band gap", "method": {"name": "HSE06, without phonons or spin–orbit coupling, but for the values that name the coupling", "program": "dft", "known_error": "In our tests on 56 compounds of Tl, Pb or Bi, HSE06 without spin–orbit coupling missed the measured gap by 0.5 eV on average, and was usually too wide."}, "notes": ["The change that spin–orbit coupling makes to the gap is from HSE06 made self-consistent with it.", "In our tests on 16 gaps under 4 eV, HSE06 with the coupling was 0.2 eV narrower than measured on average, and it can be 1 eV narrower in an ionic crystal.", "Coordinates of k are in the reciprocal axes of the conventional cell."], "caution": "The crystal's structure or ground state is in some doubt; see the notes after the results.", "structure": {"cell": {"a": 3.734, "c": 18.3}, "sites": [["Bi", "3a", 0, 0, 0], ["Au", "3b", 0, 0, 0.5], ["O", "6c", 0, 0, 0.3901]], "relaxed_in": "r²SCAN", "starting_structure": "a calculated one from the Alexandria database"}, "values": {"band_gap_eV": 1.58, "gap_type": "indirect", "valence_top_at": "zone-boundary point k = (0, 0.5, 1)", "conduction_bottom_at": "Γ", "least_direct_gap_eV": 2.92, "least_direct_gap_at": "zone-boundary point k = (0, 0.5, 1)", "band_gap_with_spin_orbit_eV": 1.09, "least_direct_gap_with_spin_orbit_eV": 2.36}, "ground_state": {"method": "r²SCAN", "program": "dft", "energy_above_hull_meV_per_atom": 140, "band_gap_eV": 0.83, "band_gap_with_spin_orbit_eV": 0.38, "magnetic_order": "none"}, "notes_on_the_results": {"notes": ["The remaining notes are on the crystal's structure and ground state.", "Another structure of this formula, one from the Materials Project in space group P2_1/m, lies 91 meV per atom below the crystal."]}, "run_times": {"this_property": ["HSE06 single point with band energies, 2 runs (4 atoms): 9 s (49 k-points, bands at 1 k-point) and 14 s (196 k-points, bands at 2 k-points) on 16 vCPUs (Intel Xeon).", "HSE06+SOC single point with band energies (4 atoms, 49 k-points, bands at 1 k-point): 12 s on 16 vCPUs (Intel Xeon).", "Together these used 9.3 vCPU-minutes."]}}